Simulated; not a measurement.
{"formula": "Rb2LaYTe4", "space_group": "P2/m", "property": "spin–orbit splittings at the band edges", "method": {"name": "r²SCAN with spin–orbit coupling", "program": "dft", "known_error": "In our tests on 11 semiconductors with no atom heavier than tellurium, r²SCAN's split-off energies were typically 5% under the measured ones (in Carrier and Wei, arXiv:cond-mat/0403409), while its gaps are usually too narrow, and its spin splittings have had only one test against measurement (Sakano et al., arXiv:1205.3005)."}, "notes": ["The bands, and so the gap, were made self-consistent with spin–orbit coupling, with no atom moved.", "The crystal has an inversion, which with time reversal keeps every level twofold, so no band's spins are split.", "Coordinates of k are in the reciprocal axes of the conventional cell.", "The remaining notes are on the crystal's structure and ground state.", "The gap in r²SCAN+rVV10 is typically 20 to 30% too narrow, by our tests.", "With spin–orbit coupling a gap in r²SCAN+rVV10 is usually too narrow, so it needn't be nearer the real one than the gap without."], "caution": "Some of these results are doubtful; see the notes after them.", "values": {"r²SCAN_gap_without_the_coupling_eV": 1.79, "r²SCAN_gap_with_the_coupling_eV": 1.53, "valence_top_at": "Γ", "conduction_bottom_at": "zone-boundary point k = (0.5, 0.5, −0.5)", "valence_spin_splitting_meV": 0, "valence_spin_splitting_coefficient_α_eV_Å": 0, "conduction_spin_splitting_meV": 0, "conduction_spin_splitting_coefficient_α_eV_Å": 0}, "structure": {"cell": {"a": 7.973, "b": 4.599, "c": 8.839, "beta": 107.45}, "sites": [["Rb", "1a", 0, 0, 0], ["Rb", "1e", 0.5, 0.5, 0], ["La", "1f", 0, 0.5, 0.5], ["Y", "1g", 0.5, 0, 0.5], ["Te", "2m", 0.2464, 0, 0.7082], ["Te", "2n", 0.2752, 0.5, 0.2964]], "relaxed_in": "r²SCAN+rVV10", "starting_structure": "a calculated one from the Alexandria database"}, "ground_state": {"method": "r²SCAN+rVV10", "program": "dft", "energy_above_hull_meV_per_atom": 7, "magnetic_order": "none"}, "notes_on_the_results": {"notes": ["Without the coupling, the valence edge at Γ has three levels within 329 meV. With it, the second pair of levels there lies 205 meV lower than the first, and the third 767 meV lower. The closest fit to one threefold level has a split-off energy of 602 meV. That doesn't count as a value, since levels so far apart may be unrelated, and fit by chance.", "Without the coupling, the conduction edge isn't a threefold level that lies clear of the other bands, so it gets no split-off energy."]}, "run_times": {"this_property": ["r²SCAN single point, 2 runs (8 atoms): 9 s (32 k-points) and 24 s (140 k-points) on 4 vCPUs (Intel Xeon).", "r²SCAN single point with band energies (8 atoms, 32 k-points, bands at 88 k-points): 6 s on 16 vCPUs (AMD EPYC).", "r²SCAN single point with band energies (8 atoms, 32 k-points, bands at 19 k-points): 14 s on 4 vCPUs (Intel Xeon).", "r²SCAN+SOC single point with band energies (8 atoms, 32 k-points, with a search for the band edges over many further k-points): 8 s on 16 vCPUs (AMD EPYC).", "Together these used 6.9 vCPU-minutes."]}}